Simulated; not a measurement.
{"formula": "KAgP2O6", "space_group": "P2_1/c", "property": "orbital make-up of the electronic states", "method": {"name": "r²SCAN, with Löwdin's projections of the states", "program": "our DFT code", "known_error": "In our tests on 61 crystals, our DFT code and VASP agreed within 0.05 eV on a centre and 1 point on a share nine times in ten, but another choice of orbitals often changes a share by 10 to 60% of itself, and typically moves a centre by 0.1 eV, or by 0.3 for an early metal's d and 0.7 for a metal's p."}, "notes": ["Our DFT code projects the states on free atoms' orbitals, made orthogonal by Löwdin's method, and our own script averages over energy, so counts and shares are approximate.", "A shell's centre is the mean energy of the middle 80% of its filled states, over all its element's atoms, and its marks are the means around their 10% and 90% points. Its count includes its share of the bonds, so a formally empty shell has one too.", "Energies are from the valence-band top, and states are counted down to −12 eV, or −17 for K 3p. A shell may have gaps between its marks, so its centre is a mean and needn't be a level. Weight in a distant band can pull a mark far out, and the centre too.", "The shares of the highest filled and the lowest empty state are means over any states that are degenerate with them. Those within 0.3 eV can differ, since a flatter band nearby can outweigh that state.", "The remaining notes are on the crystal's structure and ground state.", "r²SCAN puts Cu's and Ag's filled d levels too high, so such a compound's gap is typically 0.8 to 1.5 eV too narrow, and can close."], "caution": "Some of these results are doubtful; see the notes after them.", "values": {"filled_shells": {"K 3p": {"electrons_per_atom": 6.0, "centre_eV": -11.97, "lower_mark_eV": -12.0, "upper_mark_eV": -11.8}, "Ag 4d": {"electrons_per_atom": 9.9, "centre_eV": -0.91, "lower_mark_eV": -2.8, "upper_mark_eV": -0.2}, "P 3p": {"electrons_per_atom": 1.1, "centre_eV": -6.59, "lower_mark_eV": -10.7, "upper_mark_eV": -3.0}, "O 2p": {"electrons_per_atom": 5.0, "centre_eV": -4.03, "lower_mark_eV": -7.7, "upper_mark_eV": -1.8}}, "shares_within_0.3_eV_of_the_valence_band_top_percent": {"Ag 4d": 72, "O 2p": 24, "P 3p": 1, "the rest": 3}, "shares_within_0.3_eV_of_the_conduction_band_bottom_percent": {"O 2p": 5, "the rest": 94}, "shares_of_the_highest_filled_state_percent": {"Ag 4d": 68, "O 2p": 29, "P 3p": 1, "the rest": 2}, "shares_of_the_lowest_empty_state_percent": {"O 2p": 3, "the rest": 96}}, "structure": {"cell": {"a": 6.007, "b": 13.156, "c": 7.502, "beta": 94.71}, "sites": [["K", "4e", 0.2047, 0.1715, 0.2689], ["Ag", "4e", 0.311, 0.0264, 0.6925], ["P", "4e", 0.187, 0.6313, 0.8505], ["P", "4e", 0.3498, 0.674, 0.4953], ["O", "4e", 0.0393, 0.1518, 0.5898], ["O", "4e", 0.177, 0.6718, 0.6478], ["O", "4e", 0.2369, 0.6245, 0.3339], ["O", "4e", 0.2849, 0.527, 0.8631], ["O", "4e", 0.3675, 0.7051, 0.9559], ["O", "4e", 0.4206, 0.1449, 0.9341]], "relaxed_in": "r²SCAN", "starting_structure": "a measured one from the Crystallography Open Database"}, "ground_state": {"method": "r²SCAN", "program": "our DFT code", "energy_above_hull_meV_per_atom": 0, "magnetic_order": "none"}, "notes_on_the_results": {"notes": ["What a shell has below the lowest energy that is counted, as in the 2s bands of N, O and F, is left out, so its count can be short. That limit may run through a band here, so the marks and centres of P 3p may depend on it.", "The highest energy at which K 3p holds most of the states is −11.78 eV, with no empty range between that and the next filled states.", "The rest of the states lies in shells that aren't named, such as most elements' outer s, or in no orbital, as between the atoms. At the conduction-band bottom it is so large that the named shells are a poor description. Most metals' empty p shells aren't projected on, so their neighbours' counts and shares take in part of that weight."]}, "run_times": {"this_property": ["Our DFT code, r²SCAN single point with density of states (40 atoms, 60 k-points, 400-point k-mesh for the density of states): 1.9 min on 16 vCPUs (AMD EPYC)."]}}